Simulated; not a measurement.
{"formula": "VNiRuRh", "space_group": "Pmmm", "property": "Mössbauer parameters", "of": {"nucleus": "99Ru"}, "method": {"name": "r²SCAN", "program": "dft", "known_error": "In our tests its isomer shifts missed 11 measured ones by 0.06 mm/s on average, of a range of 1.9."}, "notes": ["The parameters are for atoms at rest. Velocities are for the γ ray of 89.4 keV. The coupling is eQVzz, for the excited level's tabulated quadrupole moment Q of +231 mb (Stone, IAEA, INDC(NDS)-0833, 2021).", "The isomer shift is against Ru metal, from the density at the nucleus by a straight line that is fitted to the measured shifts of 11 sites. Four of those are complex ions, which we calculated in salts of our own choice. We haven't compared this nucleus's calculated couplings with measured ones.", "Where the asymmetry is near 1, the signs and Vzz's axis say little."], "structure": {"cell": {"a": 3.519, "b": 3.732, "c": 3.835}, "sites": [["V", "1a", 0, 0, 0], ["Ni", "1g", 0, 0.5, 0.5], ["Ru", "1f", 0.5, 0.5, 0], ["Rh", "1d", 0.5, 0, 0.5]], "relaxed_in": "r²SCAN", "starting_structure": "a calculated one from the Alexandria database"}, "values": {"sites": {"Ru": {"isomer_shift_mm_per_s": 0.03, "quadrupole_coupling_mm_per_s": -0.38, "Vzz_1e21_V_per_m2": -4.86, "asymmetry": 0.87, "Vzz_axis": "along c"}}}, "ground_state": {"method": "r²SCAN", "program": "dft", "energy_above_hull_meV_per_atom": 22, "magnetic_order": "none"}, "notes_on_the_results": {"notes": ["By Löwdin's projections, Ru's d orbitals hold 7.37 electrons, and dxy + dx²−y² − (dxz + dyz)/2 − dz² is +0.02, with z along the axis of Vzz. These counts move charge from anions to cations, so they compare only between sites with like neighbours, and to about 0.03 electron. A positive imbalance makes Vzz more positive, but uneven p orbitals, which aren't counted, often outweigh it."]}, "run_times": {"this_property": ["r²SCAN single point with electric field gradients, 2 runs (4 atoms): 12 s (7,616 k-points) and 36 s (19,404 k-points) on 16 vCPUs (AMD EPYC).", "r²SCAN single point (4 atoms, 4,056 k-points): 48 s on 4 vCPUs (AMD EPYC).", "Together these used 16 vCPU-minutes."]}}